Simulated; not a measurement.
{"formula": "MgGeO3", "space_group": "P2_1/m", "property": "phonon spectrum", "method": {"name": "harmonic phonons by finite displacements in r²SCAN+rVV10", "program": "The DFT code for the forces and phonopy 4.13 for the interpolation, with our own scripts for the force constants and sums", "known_error": "In our tests of r²SCAN on insulators without moments, the highest optical frequency at Γ, without any longitudinal shift, was typically 1.3% from the measured one (91 crystals) and the entropy at 298 K 1.2% (62), with nine in ten within about 6 and 4%, but one soft polar mode was 30% too low."}, "notes": ["The force constants are from frozen waves at 12 distinct wavevectors, on a superlattice that is at least 11 Å across.", "The LO–TO splitting is from Born charges and ε∞ found by perturbation theory with r²SCAN.", "The optical frequencies at Γ are without the shift of the longitudinal modes.", "The sums over the modes are given whether or not the crystal survives to each temperature, and leave out anharmonicity and thermal expansion.", "An instability between the calculated wavevectors could be missed, as could a weak one to a uniform strain.", "The Debye temperature is that of a Debye spectrum with the same mean frequency, and can lie far from the usual one, which rests on the sound waves.", "The dispersion's lines are in the reciprocal axes of the conventional cell, and run from Γ up to the wave that doubles the primitive cell. A point with * is interpolated, which is least sure for the lowest branches, and can make a real mode imaginary. At ζ = 0 the longitudinal modes have their shift for that direction.", "Wavevectors q are in the reciprocal axes of the conventional cell.", "The remaining notes are on the crystal's structure and ground state.", "The gap in r²SCAN+rVV10 is typically 20 to 30% too narrow, by our tests."], "caution": "Some of these results are doubtful; see the notes after them.", "structure": {"cell": {"a": 5.544, "b": 2.977, "c": 7.28, "beta": 99.1}, "sites": [["Mg", "2e", 0.1882, 0.25, 0.1385], ["Ge", "2e", 0.2827, 0.25, 0.6997], ["O", "2e", 0.0713, 0.25, 0.8556], ["O", "2e", 0.5788, 0.25, 0.8145], ["O", "2e", 0.7678, 0.25, 0.4361]], "relaxed_in": "r²SCAN+rVV10", "starting_structure": "a calculated one from the Alexandria database"}, "values": {"has_imaginary_modes": null, "highest_frequency_cm-1": 931, "optical_frequencies_at_gamma_cm-1": [89, 93, 146, 171, 172, 180, 211, 269, 294, 298, 318, 332, 356, 421, 428, 462, 487, 501, 506, 603, 620, 693, 704, 734, 790, 862, 878], "highest_longitudinal_frequency_at_gamma_cm-1": 931, "frequencies_at_zone_boundary_cm-1": {"q = (0, 0, 1/2)": [19, 38, 70, 80, 87, 133, 165, 169, 186, 208, 287, 294, 318, 330, 332, 342, 437, 440, 481, 501, 506, 510, 619, 634, 693, 704, 757, 790, 884, 885], "q = (1/2, 0, 0)": [40, 96, 104, 109, 111, 130, 176, 183, 240, 248, 256, 258, 332, 339, 342, 346, 402, 426, 440, 499, 500, 524, 607, 621, 694, 702, 794, 822, 860, 931], "q = (1/2, 0, 1/2)": [78, 96, 100, 109, 109, 129, 158, 178, 229, 247, 253, 275, 311, 339, 346, 368, 410, 437, 464, 492, 500, 500, 597, 632, 694, 702, 779, 828, 880, 906], "q = (1/2, 1/2, 0)": [136, 136, 200, 200, 204, 204, 240, 240, 246, 246, 302, 302, 343, 343, 412, 412, 460, 460, 492, 492, 555, 555, 592, 592, 732, 732, 788, 788, 844, 844], "q = (0, 1/2, 0)": [143, 143, 168, 168, 193, 193, 242, 242, 277, 277, 282, 282, 319, 319, 407, 407, 464, 464, 498, 498, 560, 560, 589, 589, 742, 742, 775, 775, 844, 844], "q = (0, 1/2, 1/2)": [152, 152, 175, 175, 200, 200, 234, 234, 263, 263, 287, 287, 320, 320, 405, 405, 463, 463, 498, 498, 559, 559, 589, 589, 742, 742, 776, 776, 844, 844], "q = (1/2, 1/2, 1/2)": [156, 156, 185, 185, 203, 203, 246, 246, 261, 261, 284, 284, 342, 342, 411, 411, 464, 464, 489, 489, 556, 556, 591, 591, 731, 731, 789, 789, 844, 844]}, "dispersion_cm-1": {"(ζ, 0, 0)": {"ζ = 0": [0, 0, 0, 89, 93, 146, 171, 175, 180, 211, 279, 294, 318, 326, 332, 356, 421, 428, 487, 501, 506, 518, 603, 620, 693, 704, 788, 790, 878, 929], "ζ = 1/4*": [27, 62, 93, 97, 109, 161, 163, 176, 194, 211, 268, 289, 328, 329, 340, 362, 393, 436, 465, 500, 503, 522, 603, 623, 694, 703, 791, 805, 870, 930], "ζ = 1/2": [40, 96, 104, 109, 111, 130, 176, 183, 240, 248, 256, 258, 332, 339, 342, 346, 402, 426, 440, 499, 500, 524, 607, 621, 694, 702, 794, 822, 860, 931]}, "(0, ζ, 0)": {"ζ = 0": [0, 0, 0, 89, 93, 146, 171, 171, 187, 211, 269, 294, 298, 331, 332, 356, 421, 428, 462, 487, 506, 578, 603, 620, 704, 734, 790, 827, 862, 878], "ζ = 1/4": [78, 112, 114, 142, 166, 178, 219, 221, 236, 275, 280, 301, 336, 346, 395, 400, 404, 427, 452, 453, 529, 567, 597, 620, 721, 761, 777, 804, 854, 860], "ζ = 1/2": [143, 143, 168, 168, 193, 193, 242, 242, 277, 277, 282, 282, 319, 319, 407, 407, 464, 464, 498, 498, 560, 560, 589, 589, 742, 742, 775, 775, 844, 844]}, "(0, 0, ζ)": {"ζ = 0": [0, 0, 0, 89, 93, 146, 171, 179, 180, 211, 292, 294, 306, 318, 332, 356, 428, 428, 487, 501, 506, 522, 620, 632, 693, 704, 758, 790, 878, 890], "ζ = 1/4*": [13, 26, 46, 84, 91, 142, 167, 174, 183, 210, 289, 293, 318, 319, 332, 350, 429, 437, 484, 501, 506, 516, 620, 633, 693, 704, 757, 790, 880, 889], "ζ = 1/2": [19, 38, 70, 80, 87, 133, 165, 169, 186, 208, 287, 294, 318, 330, 332, 342, 437, 440, 481, 501, 506, 510, 619, 634, 693, 704, 757, 790, 884, 885]}}, "density_of_states": {"bin_width_cm-1": 50, "percent_of_modes": [1, 3, 8, 10, 9, 9, 7, 5, 9, 7, 4, 7, 3, 0, 6, 5, 4, 4, 1]}, "mean_frequency_cm-1": 421, "mean_frequency_by_element_cm-1": {"Mg": 341, "Ge": 300, "O": 488}, "debye_temperature_of_the_mean_frequency_K": 808, "widest_gap_cm-1": 57, "branch_groups": [{"branches": 24, "range_cm-1": [0, 636], "kinetic_energy_percent": {"O": 53, "Mg": 25, "Ge": 22}}, {"branches": 4, "range_cm-1": [693, 836], "kinetic_energy_percent": {"O": 87, "Ge": 12}}, {"branches": 2, "range_cm-1": [842, 931], "kinetic_energy_percent": {"O": 90}}], "zero_point_energy_meV_per_atom": 78.3, "vibrational_free_energy_meV_per_atom": {"50 K": 78, "100 K": 77, "200 K": 70, "298 K": 57, "600 K": -19, "1000 K": -172}, "vibrational_entropy_J_per_K_mol_atoms": {"50 K": 0.8, "100 K": 3.5, "200 K": 10.2, "298 K": 16.4, "600 K": 30.6, "1000 K": 42.5}, "isochoric_heat_capacity_J_per_K_mol_atoms": {"50 K": 1.9, "100 K": 6.3, "200 K": 13.4, "298 K": 17.6, "600 K": 22.5, "1000 K": 24.0}, "isochoric_specific_heat_at_298_K_J_per_g_K": 0.607, "mean_on_site_force_constant_N_per_m": {"Mg": 195, "Ge": 592, "O": 279}, "rms_displacement_along_one_axis_at_298_K_Å": null, "rms_displacement_along_one_axis_at_0_K_Å": null, "rms_displacement_by_axis_at_298_K_Å": null}, "measured": ["Measured on MgGeO3 (R-3): highest zone-centre phonon 722 cm⁻¹ (powder, Raman and infrared spectroscopy).", "Measured on MgGeO3 (R-3): highest zone-centre phonon 719 cm⁻¹ (powder, 293 K, Raman spectroscopy).", "Measured on MgGeO3 (phase not stated): standard entropy 70.5 J/(mol K) (298 K)."], "ground_state": {"method": "r²SCAN+rVV10", "program": "dft", "energy_above_hull_meV_per_atom": 68, "magnetic_order": "none"}, "notes_on_the_results": {"notes": ["The zone's boundary is listed only where a wave doubles the cell. The softest mode there has 44% of its kinetic energy on Ge, 35% on O and 20% on Mg, and moves the atoms mostly along b.", "A mode at Γ or on the zone's boundary is too soft, beside the calculation's noise, to be sure of its frequency or that it's real, so the displacements are unsettled and may be far off, and the sums at 50 to 200 K are less sure than the rest.", "The remaining notes are on the crystal's structure and ground state.", "Another structure of this formula, a measured one (COD 9003753) in space group R-3, lies 68 meV per atom below the crystal."]}, "run_times": {"this_property": ["r²SCAN+rVV10 single point, 21 runs (10 atoms, 96 k-points): 10 to 16 s each on 4 vCPUs (AMD EPYC), summing to 4.6 min.", "r²SCAN+rVV10 single point, 94 runs: from 6 s (20 atoms, 48 k-points) to 20 s (40 atoms, 24 k-points) on 16 vCPUs (AMD EPYC), summing to 15 min.", "r²SCAN DFPT permittivity and Born charges with their ground state (10 atoms, 84 k-points, further k-points of its own for the field's response): 9 s on 16 vCPUs (AMD EPYC).", "phonopy, phonon spectrum and thermal properties from given force constants (10 atoms): 4 s on 4 vCPUs (Intel Xeon).", "phonopy, phonon density of states from given force constants (10 atoms): 2 s on 4 vCPUs (Intel Xeon).", "phonopy, phonon dispersion from given force constants (10 atoms): 1 s on 4 vCPUs (Intel Xeon).", "Together these used 4.4 vCPU-hours."]}}